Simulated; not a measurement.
{"formula": "Cs3AmF8", "space_group": "I4/mmm", "property": "band gap", "method": {"name": "HSE06, without phonons or spin–orbit coupling", "program": "our DFT code", "known_error": "We have no test on such magnets, and in our tests on four magnetic dioxides of actinides HSE06 missed the measured gap by 0.3 eV on average."}, "notes": ["The least direct gap is taken within one spin.", "With americium this gap may depend on the code: in our one test, of its diiodide, VASP's was 0.4 eV narrower than our DFT code's.", "HSE06's band edges were sought on its k-mesh, at points where the ground state's bands lie at or near their edges, and where its own levels pointed to a narrower gap. So a place that symmetry doesn't fix is usually taken from those bands, and is only rough.", "Spin–orbit coupling, which is left out, splits a partly filled f shell, and may change this gap markedly.", "Coordinates of k are in the reciprocal axes of the conventional cell.", "The remaining notes are on the crystal's structure and ground state.", "Nearly all the compounds of Am from which the hull is built are copies of like elements' compounds, so a missing competing phase is likelier than usual.", "A partly filled 5f shell has several states in r²SCAN, and a calculation can end in one that is up to 0.1 eV per atom above the lowest, with another gap and another ranking of the magnetic orders. In our tests against measurement, r²SCAN bound trivalent americium too weakly, by about 0.8 eV for each Am atom, and tetravalent by 0.4. So it can make americium divalent where it really isn't.", "r²SCAN puts the filled 5f levels of americium too high and the empty ones too low, so the real gap may be much wider than r²SCAN's, as it was by 1.5 to 2 eV in our tests of three dioxides.", "r²SCAN can choose the wrong magnetic order, or give one to a crystal that really has none."], "caution": "The crystal's structure or ground state is in some doubt; see the notes after the results.", "values": {"band_gap_eV": 2.41, "gap_type": "indirect, but nearly direct", "valence_top_at": "Γ", "conduction_bottom_at": "near k = (0.25, 0.25, 0)", "least_direct_gap_eV": 2.43, "least_direct_gap_at": "near k = (0.22, 0.22, 0)", "band_gap_with_spin_orbit_eV": null}, "structure": {"cell": {"a": 6.411, "c": 12.767}, "sites": [["Cs", "2a", 0, 0, 0], ["Cs", "4d", 0, 0.5, 0.25], ["Am", "2b", 0, 0, 0.5], ["F", "16m", 0.1951, 0.1951, 0.3994]], "relaxed_in": "r²SCAN", "starting_structure": "a guess, made by putting other elements into another crystal's structure, with its cell estimated from like compounds, by learned potentials and a fit to DFT's volumes"}, "ground_state": {"method": "r²SCAN", "program": "our DFT code", "energy_above_hull_meV_per_atom": 0, "band_gap_eV": 0.96, "band_gap_with_spin_orbit_eV": 0.89, "magnetic_order": "ferromagnetic", "kind_of_order_is_decided_in_this_method": false}, "notes_on_the_results": {"notes": ["Both edges belong to the majority spin.", "HSE06 with spin–orbit coupling isn't set up here for magnets. The change that the coupling makes in r²SCAN would leave a gap of 2.34 eV, but what it does to this partly filled shell there needn't hold in HSE06.", "The remaining notes are on the crystal's structure and ground state.", "The ground state's moments on americium are the spins alone, without the orbital moments that spin–orbit coupling brings. The real moments on americium, and their order, may be quite different, or they may vanish.", "The magnetic order is undecided, since the lowest states are too close to rank with confidence."]}, "run_times": {"this_property": ["Our DFT code, HSE06 single point with band energies, 2 runs (12 atoms, 32 k-points, bands at 3 k-points, spin-polarised): 74 to 87 s each on 16 vCPUs (Intel Xeon).", "Our DFT code, PBEsol+U single point, 2 runs (12 atoms, 16 k-points, spin-polarised): 17 to 19 s each on 4 vCPUs (Intel Xeon).", "Our DFT code, PBEsol+U search for the lowest filling of the orbitals (12 atoms, 16 k-points, spin-polarised, light settings): 2.8 min on 4 vCPUs (Intel Xeon).", "Together these used 56 vCPU-minutes."]}}